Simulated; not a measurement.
{"formula": "Ru7IrO16", "space_group": "Immm", "property": "phonon-limited electrical resistivity", "method": {"name": "An attempt at harmonic phonons and their coupling to each spin's electrons by linear response in PBEsol, without spin–orbit coupling", "program": "dft", "known_error": "It leaves out magnons and disorder of the spins, and in our tests it gave 0.24 to 0.79 times the measured resistivities of seven magnets that are ordered at 300 K, and Fe's current a polarisation of 21%, against 77% measured in a film (arXiv:2412.20531)."}, "notes": ["It's in PBEsol since the DFT code's linear response in r²SCAN doesn't take magnets.", "The remaining notes are on the crystal's structure and ground state.", "Without a U, r²SCAN can turn an insulating oxide or halide with moments into a metal.", "The magnetic orders were compared without spin–orbit coupling, which is strong on Ru, and can change which is lowest.", "r²SCAN can give a metal moments that are too large, or that the real one lacks, and can choose the wrong order."], "values": {"resistivity_300K_microohm_cm": null}, "structure": {"cell": {"a": 6.351, "b": 6.353, "c": 12.48}, "sites": [["Ru", "2a", 0, 0, 0], ["Ru", "4i", 0, 0, 0.2495], ["Ru", "4j", 0.5, 0, 0.1246], ["Ru", "4j", 0.5, 0, 0.3746], ["Ir", "2c", 0.5, 0.5, 0], ["O", "4e", 0.3042, 0, 0], ["O", "4f", 0.1944, 0.5, 0], ["O", "8l", 0, 0.1956, 0.1251], ["O", "8l", 0, 0.1943, 0.3746], ["O", "8m", 0.3055, 0, 0.2497]], "relaxed_in": "r²SCAN", "starting_structure": "an ordered model of a disordered alloy, made by putting other elements into a structure from the Materials Project or the Crystallography Open Database and relaxing it with the learned potential PET-OMat"}, "ground_state": {"method": "r²SCAN", "program": "dft", "energy_above_hull_meV_per_atom": 0, "magnetic_order": "ferrimagnetic"}, "notes_on_the_results": {"notes": ["No value is given. PBEsol loses its moments, so the response would be of another state than the ground state's. Either state may be the real one."]}, "run_times": {"this_property": ["PBEsol single point (24 atoms, 36 k-points, spin-polarised): 17 s on 4 vCPUs (AMD EPYC).", "PBEsol single point, 2 runs (24 atoms, 360 k-points): 11 s and 24 s (spin-polarised) on 16 vCPUs (AMD EPYC).", "PBEsol relaxation (24 atoms, 147 k-points, 6 steps): 11 s on 16 vCPUs (AMD EPYC).", "Together these used 13 vCPU-minutes."]}}